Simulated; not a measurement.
{"material": "amorphous Ga₀.₉Zn₀.₁O₁.₄₅ on Si", "family": "amorphous insulators on silicon, germanium and other cubic channels", "design": {"channel": "Si", "host": "Ga", "guest": "Zn", "share": 0.1, "nitrogen": 0}, "what": "one cell of amorphous Ga₀.₉Zn₀.₁O₁.₄₅", "formula": "Ga46Zn5O74", "method": "Quenched from the melt with the learned potential PET-MAD, which also gave the vibrations, and relaxed with its cell in r²SCAN (our DFT code). The gap with vibrations is from one snapshot, so its difference from the gap at rest is noisy. A gap is at Γ. It passes over one filled level for every 20 anions, and up to as many empty ones that are spread over fewer than ten atoms. The optical permittivity is from r²SCAN in VASP.", "check_against_measurements": {"summary": "This method failed its check, against internal photoemission from one group on 12 channels and photoemission from seven groups on silicon. Between channels, a change in the insulator's conduction edge over the channel's valence edge was 0.68 eV off (root mean square), where 0.5 was allowed and predicting no change gives 0.70. A change of insulator was 0.69 eV off for electrons, against 0.64, and 0.87 for holes, against 0.92. Without silica, both were about twice as far off as predicting no change. Against internal photoemission, the conduction edges of insulators other than silica lay 0.5 eV too low on silicon, on average, and 0.5 eV too high on germanium. Barriers for holes were 0.7 eV too high on average, and Al₂O₃'s and HfO₂'s on silicon 0.9 to 2.3 eV too high. Nine of the alloy channels weren't compared, SiGe among them. The channel's gap, which the barrier for electrons subtracts, is unchecked, as are the density, the permittivity and the bonds.", "properties": {}}, "caveats": ["By our own rule, a cell is partly crystallised if its cations' strongest Bragg peak is over half a perfect crystal's. Glassy ones have 0.15 to 0.4 of it, and some lie between.", "The hybrid's gaps of these glasses can miss those of real films by about 2 eV either way. Silica's is 9.9 eV against a measured 8.9 (Afanas'ev and Stesmans, 2000)."], "quench_ps": 15.0, "partly_crystallised": false, "density_g_cm3": 5.263, "optical_permittivity_zz": 3.575, "gap_ev": {"r2scan": 2.48, "hse06": 3.657, "dielectric_dependent_pbe0": 4.695, "dielectric_dependent_pbe0_with_vibrations": 4.407}, "cations": {"Ga": {"anions_around": 4.609, "median_bond_angstrom": 1.899}, "Zn": {"anions_around": 4.4, "median_bond_angstrom": 2.013}}, "largest_force_left_ev_angstrom": 0.03, "structure_from_learned_potential": {"lattice_angstrom": [[11.426, 0.0, 0.0], [0.0, 11.426, 0.0], [0.0, 0.0, 11.426]], "sites_fractional": [["Ga", 0.595, 0.576, 0.3891], ["O", 0.558, 0.7333, 0.4141], ["O", 0.4646, 0.3976, 0.7169], ["O", 0.2337, 0.4286, 0.1595], ["Ga", 0.9117, 0.1413, 0.724], ["Ga", 0.5348, 0.5495, 0.6857], ["O", 0.7745, 0.0554, 0.7118], ["Ga", 0.8845, 0.7286, 0.9417], ["Ga", 0.5369, 0.2787, 0.6255], ["Ga", 0.8513, 0.9802, 0.3395], ["Ga", 0.4513, 0.8614, 0.0562], ["O", 0.9049, 0.2213, 0.5824], ["O", 0.5478, 0.5712, 0.8601], ["O", 0.9406, 0.2345, 0.8434], ["O", 0.302, 0.5573, 0.3523], ["Ga", 0.6112, 0.9996, 0.4482], ["Ga", 0.2765, 0.4118, 0.7417], ["O", 0.2234, 0.9607, 0.5683], ["Ga", 0.0075, 0.2211, 0.4523], ["Ga", 0.6072, 0.8056, 0.2708], ["O", 0.7194, 0.0946, 0.9463], ["Ga", 0.7703, 0.1929, 0.4889], ["O", 0.4548, 0.1035, 0.2507], ["O", 0.0627, 0.2419, 0.2254], ["O", 0.9711, 0.6257, 0.3884], ["O", 0.0807, 0.8882, 0.9412], ["O", 0.1022, 0.0634, 0.0803], ["Zn", 0.9213, 0.4626, 0.3604], ["O", 0.6353, 0.9044, 0.8553], ["O", 0.1045, 0.4399, 0.7451], ["Zn", 0.5011, 0.3518, 0.8906], ["O", 0.4398, 0.8265, 0.224], ["O", 0.5318, 0.7147, 0.6839], ["Ga", 0.7141, 0.5005, 0.8692], ["O", 0.1446, 0.6241, 0.6003], ["O", 0.1389, 0.8244, 0.4196], ["O", 0.8762, 0.4744, 0.9004], ["O", 0.1702, 0.8017, 0.7322], ["O", 0.3044, 0.658, 0.0756], ["Ga", 0.2763, 0.3486, 0.0211], ["Ga", 0.3772, 0.1641, 0.8085], ["O", 0.0007, 0.06, 0.3868], ["O", 0.693, 0.5178, 0.7019], ["Ga", 0.1993, 0.0043, 0.9647], ["Ga", 0.0789, 0.3866, 0.1491], ["Ga", 0.9044, 0.197, 0.2064], ["Zn", 0.3786, 0.6507, 0.2277], ["Ga", 0.7163, 0.2444, 0.0015], ["Ga", 0.6955, 0.9387, 0.0098], ["Ga", 0.7209, 0.6514, 0.1281], ["O", 0.2872, 0.5678, 0.8204], ["O", 0.6795, 0.9405, 0.3122], ["O", 0.306, 0.2003, 0.0934], ["O", 0.4732, 0.3639, 0.2774], ["O", 0.5923, 0.2669, 0.1108], ["O", 0.4391, 0.2543, 0.5008], ["Ga", 0.1405, 0.9944, 0.431], ["O", 0.8947, 0.8309, 0.3579], ["O", 0.7478, 0.5157, 0.4352], ["Ga", 0.0008, 0.3768, 0.8621], ["Ga", 0.3868, 0.9647, 0.3027], ["O", 0.4538, 0.946, 0.4463], ["O", 0.8952, 0.8421, 0.7145], ["O", 0.5322, 0.571, 0.2345], ["O", 0.8774, 0.0371, 0.1852], ["Ga", 0.5481, 0.4286, 0.1405], ["Ga", 0.4769, 0.1437, 0.0895], ["O", 0.7557, 0.6822, 0.8432], ["Ga", 0.3967, 0.6033, 0.9467], ["Ga", 0.0627, 0.4839, 0.586], ["O", 0.2622, 0.0499, 0.8263], ["O", 0.8625, 0.2491, 0.3584], ["O", 0.4986, 0.5267, 0.5198], ["O", 0.2642, 0.2692, 0.3513], ["Ga", 0.7713, 0.4501, 0.583], ["O", 0.5259, 0.143, 0.7171], ["Ga", 0.641, 0.0635, 0.8036], ["O", 0.2878, 0.212, 0.6758], ["Ga", 0.9839, 0.9436, 0.0862], ["Ga", 0.2762, 0.2671, 0.5151], ["O", 0.5458, 0.9912, 0.068], ["Ga", 0.3157, 0.407, 0.2942], ["Zn", 0.8584, 0.4632, 0.0692], ["O", 0.2652, 0.4293, 0.5747], ["O", 0.0384, 0.0348, 0.7234], ["Ga", 0.2022, 0.7934, 0.5697], ["O", 0.6902, 0.3092, 0.5786], ["Ga", 0.8248, 0.6919, 0.418], ["Ga", 0.1474, 0.6407, 0.7677], ["O", 0.4602, 0.7579, 0.9341], ["Ga", 0.5902, 0.7482, 0.8319], ["O", 0.3, 0.9197, 0.0569], ["Ga", 0.7786, 0.912, 0.6188], ["O", 0.628, 0.1574, 0.4139], ["O", 0.7812, 0.74, 0.5653], ["O", 0.1064, 0.3724, 0.9896], ["O", 0.6426, 0.792, 0.1007], ["Ga", 0.336, 0.5678, 0.509], ["O", 0.4267, 0.4467, 0.0221], ["O", 0.3472, 0.727, 0.5438], ["Ga", 0.4935, 0.2231, 0.3519], ["O", 0.7919, 0.0226, 0.4885], ["O", 0.4808, 0.1751, 0.9297], ["O", 0.8551, 0.8836, 0.9976], ["O", 0.0605, 0.8173, 0.1697], ["Ga", 0.0366, 0.8803, 0.7831], ["O", 0.8712, 0.6493, 0.0758], ["O", 0.0359, 0.3873, 0.4618], ["O", 0.7231, 0.6785, 0.2878], ["Ga", 0.1935, 0.1447, 0.2004], ["O", 0.2348, 0.0206, 0.2994], ["O", 0.9078, 0.5298, 0.629], ["Ga", 0.186, 0.0806, 0.6721], ["O", 0.8436, 0.2845, 0.0889], ["Zn", 0.195, 0.7815, 0.0784], ["O", 0.9948, 0.6799, 0.8265], ["O", 0.3098, 0.316, 0.8671], ["Ga", 0.033, 0.7583, 0.318], ["O", 0.681, 0.5056, 0.0654], ["Ga", 0.8586, 0.6762, 0.6999], ["Ga", 0.4979, 0.8041, 0.5471], ["O", 0.9588, 0.4677, 0.2012], ["O", 0.6688, 0.3429, 0.8822], ["O", 0.145, 0.1657, 0.5218], ["O", 0.6152, 0.9182, 0.5915]]}, "structure_after_r2scan": {"lattice_angstrom": [[11.391, 0.115, -0.08], [0.115, 11.322, 0.132], [-0.08, 0.132, 11.545]], "sites_fractional": [["Ga", 0.6013, 0.5745, 0.3891], ["O", 0.5626, 0.7327, 0.4144], ["O", 0.4622, 0.4007, 0.7173], ["O", 0.231, 0.4317, 0.1576], ["Ga", 0.9104, 0.1429, 0.7219], ["Ga", 0.5349, 0.551, 0.6856], ["O", 0.7731, 0.0587, 0.7098], ["Ga", 0.8823, 0.7266, 0.9412], ["Ga", 0.536, 0.2805, 0.6288], ["Ga", 0.853, 0.9808, 0.3423], ["Ga", 0.4501, 0.8616, 0.055], ["O", 0.9017, 0.2232, 0.5798], ["O", 0.5478, 0.5711, 0.8587], ["O", 0.9443, 0.236, 0.8372], ["O", 0.305, 0.5626, 0.3477], ["Ga", 0.6105, 0.0009, 0.445], ["Ga", 0.2771, 0.414, 0.7406], ["O", 0.225, 0.9586, 0.5708], ["Ga", 0.0062, 0.2206, 0.4554], ["Ga", 0.6115, 0.8061, 0.2707], ["O", 0.7201, 0.0921, 0.9463], ["Ga", 0.7658, 0.1956, 0.4857], ["O", 0.4536, 0.1035, 0.2517], ["O", 0.0658, 0.2373, 0.2235], ["O", 0.9771, 0.6215, 0.3912], ["O", 0.0807, 0.882, 0.9401], ["O", 0.0962, 0.0615, 0.0702], ["Zn", 0.9185, 0.4598, 0.3605], ["O", 0.6334, 0.9048, 0.8566], ["O", 0.1059, 0.4427, 0.7447], ["Zn", 0.4994, 0.3531, 0.8928], ["O", 0.4421, 0.8265, 0.2226], ["O", 0.5311, 0.7172, 0.6826], ["Ga", 0.713, 0.4996, 0.8679], ["O", 0.1288, 0.6338, 0.6057], ["O", 0.1418, 0.8248, 0.4217], ["O", 0.8747, 0.4732, 0.8998], ["O", 0.172, 0.8011, 0.7362], ["O", 0.3077, 0.6597, 0.0733], ["Ga", 0.2747, 0.3525, 0.0207], ["Ga", 0.3748, 0.1663, 0.8124], ["O", 0.0004, 0.0605, 0.3916], ["O", 0.6928, 0.5158, 0.7023], ["Ga", 0.195, 0.0002, 0.9578], ["Ga", 0.0782, 0.3859, 0.1486], ["Ga", 0.9058, 0.1974, 0.2091], ["Zn", 0.3839, 0.6532, 0.2241], ["Ga", 0.7148, 0.2411, 0.003], ["Ga", 0.6929, 0.9364, 0.0104], ["Ga", 0.7231, 0.6484, 0.1315], ["O", 0.2873, 0.5684, 0.8217], ["O", 0.6806, 0.9416, 0.313], ["O", 0.3034, 0.2007, 0.0926], ["O", 0.4727, 0.3647, 0.2744], ["O", 0.5931, 0.2648, 0.1108], ["O", 0.4377, 0.2536, 0.5074], ["Ga", 0.1446, 0.9952, 0.431], ["O", 0.8981, 0.8299, 0.3594], ["O", 0.7533, 0.5117, 0.4386], ["Ga", 0.002, 0.3783, 0.86], ["Ga", 0.3863, 0.9632, 0.2992], ["O", 0.4526, 0.9449, 0.4431], ["O", 0.8942, 0.8438, 0.7158], ["O", 0.5393, 0.5716, 0.2352], ["O", 0.8809, 0.0362, 0.1886], ["Ga", 0.5505, 0.4275, 0.1414], ["Ga", 0.4765, 0.1448, 0.0919], ["O", 0.7545, 0.6832, 0.841], ["Ga", 0.3972, 0.6048, 0.9452], ["Ga", 0.0618, 0.4886, 0.5835], ["O", 0.2631, 0.0488, 0.8246], ["O", 0.8611, 0.2513, 0.3569], ["O", 0.506, 0.5242, 0.5189], ["O", 0.2741, 0.2747, 0.357], ["Ga", 0.773, 0.4462, 0.588], ["O", 0.5228, 0.1446, 0.7223], ["Ga", 0.6431, 0.0639, 0.8038], ["O", 0.282, 0.2197, 0.6795], ["Ga", 0.9804, 0.9411, 0.0876], ["Ga", 0.2744, 0.274, 0.5182], ["O", 0.5437, 0.9911, 0.0686], ["Ga", 0.3157, 0.412, 0.2906], ["Zn", 0.8582, 0.4589, 0.0671], ["O", 0.2636, 0.4387, 0.5731], ["O", 0.0396, 0.0357, 0.7216], ["Ga", 0.2015, 0.7901, 0.574], ["O", 0.6878, 0.3078, 0.581], ["Ga", 0.8302, 0.6911, 0.4209], ["Ga", 0.1438, 0.6387, 0.77], ["O", 0.4615, 0.7596, 0.9342], ["Ga", 0.588, 0.7495, 0.8301], ["O", 0.2976, 0.9204, 0.0562], ["Ga", 0.7786, 0.9141, 0.6178], ["O", 0.6229, 0.1606, 0.412], ["O", 0.7864, 0.7399, 0.5649], ["O", 0.1041, 0.3742, 0.9903], ["O", 0.6437, 0.7918, 0.1027], ["Ga", 0.3455, 0.5665, 0.5015], ["O", 0.4267, 0.4475, 0.0229], ["O", 0.3473, 0.7231, 0.5429], ["Ga", 0.4789, 0.2233, 0.3559], ["O", 0.7919, 0.0239, 0.4874], ["O", 0.4788, 0.1771, 0.9331], ["O", 0.8541, 0.8816, 0.9992], ["O", 0.0618, 0.8151, 0.172], ["Ga", 0.0368, 0.8797, 0.782], ["O", 0.8714, 0.645, 0.0746], ["O", 0.0372, 0.3863, 0.4653], ["O", 0.7296, 0.678, 0.289], ["Ga", 0.1884, 0.1344, 0.1857], ["O", 0.2328, 0.0193, 0.2961], ["O", 0.9073, 0.5261, 0.6336], ["Ga", 0.1873, 0.081, 0.6701], ["O", 0.8442, 0.2802, 0.0864], ["Zn", 0.1915, 0.7798, 0.0742], ["O", 0.9925, 0.6769, 0.8289], ["O", 0.3084, 0.319, 0.8693], ["Ga", 0.0377, 0.7572, 0.3218], ["O", 0.6811, 0.5044, 0.0678], ["Ga", 0.8601, 0.675, 0.7019], ["Ga", 0.4978, 0.8045, 0.5433], ["O", 0.9543, 0.4605, 0.2032], ["O", 0.6678, 0.342, 0.883], ["O", 0.1488, 0.1654, 0.5195], ["O", 0.6157, 0.9184, 0.5885]]}, "run_times": ["r²SCAN and HSE06 on the channel's crystal in our DFT code (8 atoms): 26 s on 16 vCPUs (Intel Xeon).", "melt, quench and vibrations of the glass with PET-MAD, 6 runs (125 atoms): 3,439 to 6,053 s each on 4 vCPUs (AMD EPYC).", "r²SCAN relaxation of the glass in our DFT code, 6 runs (125 atoms): 181 to 2,548 s each on 16 vCPUs (AMD EPYC, Intel Xeon).", "levels of the glass in our DFT code, once with HSE06 and twice with dielectric-dependent PBE0, 6 runs (125 atoms): 420 to 865 s each on 16 vCPUs (AMD EPYC, Intel Xeon).", "melt and quench of the insulator on the channel with PET-MAD, 10 runs (241 atoms): 1,138 to 1,603 s each on 16 vCPUs (AMD EPYC).", "r²SCAN relaxation of the stack in our DFT code, 10 runs (241 atoms): 120 to 418 s each on 16 vCPUs (AMD EPYC, Intel Xeon)."]}